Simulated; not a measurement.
{"formula": "TlCuZn2Br6", "space_group": "C2/c", "property": "electric field gradients and quadrupole couplings", "method": {"name": "r²SCAN+rVV10", "program": "dft", "known_error": "In our tests on 74 crystals, 83 quadrupole couplings of various elements lay typically 10% from the measured ones, and within 25% four times in five, though small ones can be far off."}, "notes": ["The gradients are for atoms at rest. Vzz is the tensor's principal value of largest size. A coupling is the size of eQVzz/h, for the isotope's tabulated quadrupole moment Q (Stone, IAEA, INDC(NDS)-0833, 2021). A site's number counts its element's sites in the structure's order.", "Spin–orbit coupling is left out, which can move the gradients at and beside Tl. In our tests it moved some heavy elements' by next to nothing, and Bi's in Bi₂Se₃ by over half.", "We haven't compared a gradient at Tl with measurement, so the known error doesn't cover it.", "The remaining notes are on the crystal's structure and ground state.", "r²SCAN binds monovalent Cu in halides too weakly against divalent Cu and the metal, by 0.3 to 0.5 eV for each Cu atom in our tests against measurement. So it makes the real CuCl, CuBr and CuI unstable, and halides with less Cu too stable.", "r²SCAN+rVV10 puts Cu's and Ag's filled d levels too high, so such a compound's gap is typically 1 to 2 eV too narrow, and can close.", "With spin–orbit coupling a gap in r²SCAN+rVV10 is usually too narrow, so it needn't be nearer the real one than the gap without."], "caution": "The crystal's structure or ground state is in some doubt; see the notes after the results.", "structure": {"cell": {"a": 13.222, "b": 15.02, "c": 6.299, "beta": 99.66}, "sites": [["Tl", "4e", 0, 0.1039, 0.25], ["Cu", "4e", 0, 0.6642, 0.25], ["Zn", "8f", 0.1891, 0.4207, 0.2274], ["Br", "8f", 0.1095, 0.2895, 0.0621], ["Br", "8f", 0.1313, 0.086, 0.7428], ["Br", "8f", 0.1316, 0.4331, 0.5806]], "relaxed_in": "r²SCAN+rVV10", "starting_structure": "a calculated one from the Alexandria database"}, "values": {"sites": {"Tl": {"Vzz_1e21_V_per_m2": 7.83, "asymmetry": 0.3}, "Cu": {"Vzz_1e21_V_per_m2": -5.89, "asymmetry": 0.47, "Vzz_axis": "at 17° to its shortest bond (to Br)", "isotope": "63Cu", "quadrupole_coupling_size_MHz": 31.3, "highest_NQR_line_MHz": 16.2}, "Zn": {"Vzz_1e21_V_per_m2": 3.92, "asymmetry": 0.71, "isotope": "67Zn", "quadrupole_coupling_size_MHz": 11.6, "highest_NQR_line_MHz": 3.21}, "Br1": {"Vzz_1e21_V_per_m2": -26.2, "asymmetry": 0.69, "isotope": "79Br", "quadrupole_coupling_size_MHz": 196, "highest_NQR_line_MHz": 105}, "Br2": {"Vzz_1e21_V_per_m2": 24.4, "asymmetry": 0.2, "isotope": "79Br", "quadrupole_coupling_size_MHz": 182, "highest_NQR_line_MHz": 91.7}, "Br3": {"Vzz_1e21_V_per_m2": -25.6, "asymmetry": 0.19, "isotope": "79Br", "quadrupole_coupling_size_MHz": 191, "highest_NQR_line_MHz": 96.2}}}, "ground_state": {"method": "r²SCAN+rVV10", "program": "dft", "energy_above_hull_meV_per_atom": 65, "magnetic_order": "none"}, "notes_on_the_results": {"notes": ["By Löwdin's projections, Cu's d orbitals hold 9.89 electrons, and dxy + dx²−y² − (dxz + dyz)/2 − dz² is +0.05, with z along the axis of Vzz. These counts move charge from anions to cations, so they compare only between sites with like neighbours, and to about 0.03 electron. A positive imbalance makes Vzz more positive, but uneven p orbitals, which aren't counted, often outweigh it.", "The remaining notes are on the crystal's structure and ground state.", "The crystal's relaxation moved far from the starting structure.", "The crystal's strongest bonds, judged by their lengths, formed layers before its relaxation, and now form a three-dimensional network."]}, "run_times": {"this_property": ["r²SCAN+rVV10 single point with electric field gradients (20 atoms, 75 k-points): 26 s on 16 vCPUs (Intel Xeon).", "r²SCAN+rVV10 single point (20 atoms, 75 k-points): 31 s on 16 vCPUs (Intel Xeon).", "Together these used 15 vCPU-minutes."]}}